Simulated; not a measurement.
{"formula": "Fe4Co5", "space_group": "I4/mmm", "property": "plasma frequency and Fermi velocity", "method": {"name": "r²SCAN", "program": "The DFT code and BoltzTraP2 26.3.1", "known_error": "In our tests on 28 metals, its plasma frequencies missed the measured ones by 13% in the median and were mostly too high, most of all in the magnets Fe and FeSn, at 1.7 and 2.6 times the measured."}, "notes": ["BoltzTraP2 interpolated the bands from 210 irreducible k-points. The sums over the Fermi surface are at 300 K, without spin–orbit coupling. The plasma frequency is Drude's, unscreened. All electrons are taken to have one mean free path λ, which isn't calculated. Correlations that make electrons heavier are left out.", "These are the figures of the magnetic order that is given, and can change much with that order.", "The remaining notes are on the crystal's structure and ground state.", "r²SCAN puts the magnetic metals Cr, Fe and Co too low in energy beside many of their compounds, so one that has been made can seem unstable, most of all where that element is among its competing phases.", "r²SCAN can give a metal moments that are too large, or that the real one lacks, and can choose the wrong order."], "values": {"plasma_frequency_eV": 6.5, "rms_fermi_velocity_1e5_m_per_s": 5.53, "resistivity_times_mean_free_path_1e-16_ohm_m2": 9.02, "lowest_plasma_frequency_eV": 6.37, "highest_plasma_frequency_eV": 6.76, "resistivity_times_mean_free_path_along_best_axis_1e-16_ohm_m2": 7.35, "resistivity_times_mean_free_path_along_worst_axis_1e-16_ohm_m2": 10.2, "spin_polarisation_of_current_percent": 74}, "structure": {"cell": {"a": 8.501, "c": 2.83}, "sites": [["Fe", "8h", 0.335, 0.335, 0], ["Co", "2a", 0, 0, 0], ["Co", "8i", 0.3333, 0, 0]], "relaxed_in": "r²SCAN", "starting_structure": "a calculated one from the Alexandria database"}, "ground_state": {"method": "r²SCAN", "program": "dft", "energy_above_hull_meV_per_atom": 51, "magnetic_order": "ferromagnetic"}, "notes_on_the_results": {"notes": ["The plasma frequency is 6.37 eV in the ab plane and 6.76 along c, with a root mean square of 6.50.", "The resistivity times λ is 10.2 × 10⁻¹⁶ Ω m² in the ab plane and 7.35 along c, with a harmonic mean of 9.02.", "The mean plasma frequency is 6.06 eV for the majority spin and 2.36 eV for the minority spin, which add in squares. In these sums the two spins have 0.13 and 0.48 states per eV and atom, with root-mean-square velocities of 11.3 and 2.26 × 10⁵ m/s. With one relaxation time, the current's spin polarisation is 74%, in favour of the majority spin."]}, "run_times": {"this_property": ["r²SCAN single point with band energies, 3 runs (9 atoms, 768 k-points, spin-polarised): from 17 s (bands at 96 k-points) to 28 s (bands at 320 k-points) on 16 vCPUs (AMD EPYC), summing to 66 s.", "BoltzTraP2, band interpolation and Boltzmann transport, 2 runs (9 atoms): 33 s (17 bands, 96 irreducible k-points) and 33 s (16 bands, 210 irreducible k-points) on 4 vCPUs (AMD EPYC).", "Together these used 22 vCPU-minutes."]}}